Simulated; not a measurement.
{"formula": "Cs2RbHgF5", "space_group": "Immm", "property": "refractive index and optical absorption", "method": {"name": "r²SCAN by independent particles, moved to HSE06's gap, without excitons, local fields, phonons or spin–orbit coupling", "program": "dft", "known_error": "In our tests on 54 crystals with direct gaps over 1.2 eV, it missed the refractive index measured below the gap by 3% on average, while Abbe numbers were about a quarter too high, and absorption near the edge was often only half the measured."}, "notes": ["If p, d or f levels of Hg form a band edge, spin–orbit coupling mixes them, which can brighten a weak or forbidden transition, though not one that parity forbids, and can shrink the spread between polarisations.", "The onsets rest on HSE06's gap, which is too narrow in such halides, and leave out excitons, which lower a real edge and so take back part of that error. In our tests on five, that gap lay from 1.5 eV under the measured edge of absorption to 0.3 above it.", "The remaining notes are on the crystal's structure and ground state.", "The gap of a halide in r²SCAN is typically 25 to 35% too narrow, by our tests.", "With spin–orbit coupling a gap in r²SCAN is usually too narrow, so it needn't be nearer the real one than the gap without."], "caution": "Some of these results are doubtful; see the notes after them.", "structure": {"cell": {"a": 4.516, "b": 6.502, "c": 14.028}, "sites": [["Cs", "4i", 0, 0, 0.2892], ["Rb", "2b", 0, 0.5, 0.5], ["Hg", "2d", 0.5, 0, 0.5], ["F", "2c", 0.5, 0.5, 0], ["F", "8l", 0, 0.2524, 0.1184]], "relaxed_in": "r²SCAN", "starting_structure": "a calculated one from the Alexandria database"}, "values": {"refractive_index_at_long_wavelengths": 1.55, "electronic_permittivity": 2.39, "refractive_index_at_589_nm": 1.56, "refractive_index_at_589_nm_by_polarisation": {"along a": 1.57, "along b": 1.55, "along c": 1.56}, "birefringence_at_long_wavelengths": 0.02, "birefringence_at_589_nm": 0.024, "abbe_number": 51, "onset_of_direct_absorption_at_1_per_μm_eV": 5.8, "onset_above_band_gap_eV": 1.55, "onset_of_direct_absorption_at_10_per_μm_eV": 5.95, "direct_absorption_at_589_nm_per_μm": 0, "efficiency_of_an_ideal_solar_cell_0.5_μm_thick_by_direct_absorption_percent": 0.0}, "ground_state": {"method": "r²SCAN", "program": "dft", "energy_above_hull_meV_per_atom": 49, "magnetic_order": "none"}, "notes_on_the_results": {"notes": ["Every transition is moved up by 1.25 eV, which makes the least direct gap 4.66 eV, as in HSE06. The band gap in HSE06 is 4.25 eV, and without phonons nothing is absorbed between the two.", "The transition across r²SCAN's least direct gap, at Γ, is forbidden or nearly so: its Kane energy 2|p|²/m is under 0.01 eV. The first transition at that point whose mean Kane energy is 1 eV or more lies 1.39 eV higher.", "Direct absorption that is under 1 per μm, but can still matter in a thick piece, begins at the least direct gap of 4.66 eV.", "Some polarisation reaches 1 per μm at 5.78 eV, and at 6.03 eV all of them do, a spread of 0.25 eV. By axis, it is first reached at 5.78 eV along a, 5.88 eV along b and 6.03 eV along c.", "Up to 12 eV, the mean ε₂, smoothed by 0.1 eV, has peaks of 1.6 at 6.2 eV, 1.0 at 9.2 eV and 1.2 at 10.4 eV.", "Spin–orbit coupling, which is left out, narrows the least direct gap by 0.09 eV, and may move the onsets by as much."]}, "run_times": {"this_property": ["HSE06 single point with band energies (9 atoms, 32 k-points, bands at 3 k-points): 13 s on 16 vCPUs (Intel Xeon).", "r²SCAN single point with independent-particle optics (9 atoms, 72 k-points, 80 bands, k·p interpolation between the k-points): 35 s on 4 vCPUs (Intel Xeon).", "r²SCAN single point with independent-particle optics (9 atoms, 72 k-points, 1 k-point for the optics, 18 empty bands): 14 s on 4 vCPUs (Intel Xeon).", "Together these used 6.7 vCPU-minutes."]}}